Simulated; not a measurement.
{"formula": "InWO4", "space_group": "P2_1/c", "property": "surface energy and band edges", "of": {"face": "(1 1 -1)", "termination": "O, with O at 0.17 Å and In2W2O4 at 1.39 Å beneath it as cut"}, "method": {"name": "r²SCAN+U (U = 3 eV on W) on a slab", "program": "dft", "known_error": "Magnets with a gap are untested, and on ten faces of other crystals ionisation energies were on average 0.8 eV too low in r²SCAN and 0.4 eV off in HSE06, and up to 1.7 and 1.1 too low. No slab in those tests had a U."}, "notes": ["The slab was started in the crystal's magnetic order, and no other was tried at the face.", "The moments are sizes, for each element's outermost atoms, however deep those lie. Each is within a sphere whose radius is about 0.4 of its atom's shortest bond, so a change in that bond at the face changes the value by that alone.", "The cut breaks 4.6 In–O (2.12 Å) and 4.6 W–O (1.95 Å) bonds per nm², for the two new faces together.", "The slab is bare and stoichiometric. A learned potential (PET-OMat) chose its cut and starting positions, from which r²SCAN+U relaxed it, with its middle held. A reconstruction may have been missed.", "The values leave out spin–orbit coupling.", "The remaining notes are on the crystal's structure and ground state.", "The gap in r²SCAN+U may be too narrow, but a U on Mo or W can also open a gap in a crystal that is really a metal.", "The magnetic orders were compared without spin–orbit coupling, which is strong on W, and can change which is lowest.", "r²SCAN+U can choose the wrong magnetic order, or give one to a crystal that really has none.", "A U can give moments to a compound with one d electron that really has none, as it does the metal SrVO₃, and VO₂, whose ions really pair."], "caution": "Some of these results are doubtful; see the notes after them.", "values": {"surface_energy_J_per_m2": 0.75, "ionisation_energy_eV": 5.49, "electron_affinity_eV": 4.55, "gap_at_face_eV": 0.94, "tensile_surface_stress_averaged_over_directions_N_per_m": 2.2, "outer_atoms_move_out_from_slab_middle_A": {"O": 0.07}, "moment_within_spheres_of_topmost_atoms_μB": {"W": {"least": 0.02, "greatest": 0.78}}, "their_moment_within_spheres_in_the_crystal_μB": {"W": 0.47}}, "structure": {"cell": {"a": 5.777, "b": 4.72, "c": 5.68, "beta": 110.22}, "sites": [["In", "2a", 0, 0, 0], ["W", "2d", 0.5, 0, 0.5], ["O", "4e", 0.1691, 0.1672, 0.3682], ["O", "4e", 0.3725, 0.7176, 0.6731]], "relaxed_in": "r²SCAN+U (U = 3 eV on W)", "starting_structure": "a calculated one from the Alexandria database", "slab": {"atoms": 144, "thickness_A": 20.0, "surface_cell": {"a": 7.39, "b": 11.95, "gamma": 98.3}}}, "ground_state": {"method": "r²SCAN+U", "program": "dft", "energy_above_hull_meV_per_atom": 38, "magnetic_order": "antiferromagnetic"}, "notes_on_the_results": {"notes": ["A calculation of the band edges in HSE06 failed.", "The surface stress isn't converged with thickness: a thinner slab gives 2.8 N/m.", "In the slab's middle, the orbitals that have a U started from the crystal's own filling. Near its faces they went on from a thinner slab's, which had started from that too. The free atoms were slightly shaken. Some or all of the outer W ions ended in another filling than the crystal's. The outer ions' other fillings weren't searched, and one may lie lower.", "The remaining notes are on the crystal's structure and ground state.", "The crystal lies 38 meV per atom above another structure of this formula, one built by analogy with a form of AlWO₄, in space group Cmmm."]}, "run_times": {"this_property": ["The learned potential PET-OMat, first guess at the structure, which DFT may not use (24 atoms): 9 s on 4 vCPUs (AMD EPYC).", "The learned potential PET-OMat, screening and relaxations of candidate slabs, 4 runs: from 86 s (at most 96 atoms, 1 face) to 8.1 min (at most 96 atoms, 11 faces) on 16 vCPUs (AMD EPYC), summing to 15 min.", "r²SCAN+U relaxation in a fixed cell, 10 runs (spin-polarised): from 40 s (24 atoms, 20 k-points, cell with vacuum, 8 steps) to 9.3 min (144 atoms, 6 k-points, cell with vacuum, 8 steps) on 16 vCPUs, summing to 26 min.", "r²SCAN+U single point, 11 runs: from 11 s (24 atoms, 120 k-points) to 6.1 min (144 atoms, 12 k-points, spin-polarised, cell with vacuum) on 16 vCPUs, summing to 17 min.", "r²SCAN+U single point with band energies, 3 runs (spin-polarised): from 14 s (24 atoms, 64 k-points, bands at 1 k-point) to 12 min (144 atoms, 12 k-points, bands at 17 k-points, cell with vacuum) on 16 vCPUs, summing to 15 min.", "r²SCAN+U single point with band energies (24 atoms, 24 k-points, bands at 1 k-point, spin-polarised): 19 s on 4 vCPUs (Intel Xeon).", "HSE06 single point with band energies, 2 runs (24 atoms, 24 k-points, bands at 2 k-points, spin-polarised): 49 to 53 s each on 16 vCPUs (AMD EPYC).", "PBEsol+U single point, 2 runs (24 atoms, 8 k-points, spin-polarised): 8 to 9 s each on 4 vCPUs (AMD EPYC).", "PBEsol+U search for the lowest filling of the orbitals (24 atoms, 8 k-points, spin-polarised, light settings): 62 s on 4 vCPUs (AMD EPYC).", "HSE06 single point, unfinished (96 atoms, 6 k-points, spin-polarised, cell with vacuum): 5.0 h on 32 vCPUs (AMD EPYC).", "HSE06 single point (48 atoms, 8 k-points, spin-polarised, cell with vacuum): 82 min on 16 vCPUs (AMD EPYC).", "Together these used 202 vCPU-hours.", "These runs were for 3 cuts of its faces together."]}}